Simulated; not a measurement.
{"formula": "LiGaRh4O8", "space_group": "F-43m", "property": "infrared spectrum", "method": {"name": "r²SCAN, from the harmonic vibrations at Γ and the Born charges", "program": "dft", "known_error": "In our tests of r²SCAN on 200 measured infrared and Raman lines of 41 crystals, half of the frequencies were within 1.6% and nine in ten within 7%, soft ones worst, but no intensity was compared with a measurement."}, "notes": ["By symmetry, the optical modes are 3A1 + 3E, seen in Raman spectra alone; 7T2, seen in both Raman and infrared spectra; and 3T1, seen in neither.", "Only a few kinds of bond are examined in naming a mode's motion, so it may also stretch others.", "The lines are at their harmonic, transverse frequencies. Stability away from Γ wasn't calculated. Intensities are areas, averaged over directions and for a mole of the formula as it's written. A relative one has the largest as 100, and is null where symmetry forbids the line. Only the main shares of the kinetic energy are given.", "The remaining notes are on the crystal's structure and ground state.", "In our tests on compounds of Rh, Ir, Pd, Pt or Au with oxygen or a halogen, the gap in r²SCAN was typically 30 to 50% narrower than HSE06's, which may itself be too wide."], "values": {"infrared_active_lines": 7, "strongest_line_cm-1": 496, "its_intensity_km_per_mol": 3180, "total_intensity_km_per_mol": 7481, "highest_polar_longitudinal_frequency_cm-1": 637, "lines": [{"frequency_cm-1": 177, "symmetry": "T1", "relative_intensity": null, "raman_active": false, "kinetic_energy": "Rh 88%"}, {"frequency_cm-1": 207, "symmetry": "T2", "relative_intensity": 2, "raman_active": true, "kinetic_energy": "Ga 68%, Rh 23%"}, {"frequency_cm-1": 284, "symmetry": "T2", "relative_intensity": 1, "raman_active": true, "kinetic_energy": "Rh 68%"}, {"frequency_cm-1": 284, "symmetry": "E", "relative_intensity": null, "raman_active": true, "kinetic_energy": "Rh 97%"}, {"frequency_cm-1": 377, "symmetry": "T2", "relative_intensity": 15, "raman_active": true, "kinetic_energy": "Li 84%"}, {"frequency_cm-1": 387, "symmetry": "A1", "relative_intensity": null, "raman_active": true, "kinetic_energy": "Rh 97%"}, {"frequency_cm-1": 432, "symmetry": "T1", "relative_intensity": null, "raman_active": false, "kinetic_energy": "O 95%", "motion": "turns GaO₄ groups"}, {"frequency_cm-1": 442, "symmetry": "E", "relative_intensity": null, "raman_active": true, "kinetic_energy": "O 99%", "motion": "bends GaO₄ groups"}, {"frequency_cm-1": 496, "symmetry": "T2", "relative_intensity": 100, "raman_active": true, "kinetic_energy": "O 86%", "motion": "stretches Rh–O"}, {"frequency_cm-1": 503, "symmetry": "E", "relative_intensity": null, "raman_active": true, "kinetic_energy": "O 97%", "motion": "stretches Rh–O"}, {"frequency_cm-1": 509, "symmetry": "T1", "relative_intensity": null, "raman_active": false, "kinetic_energy": "O 93%", "motion": "stretches Rh–O"}, {"frequency_cm-1": 529, "symmetry": "T2", "relative_intensity": 68, "raman_active": true, "kinetic_energy": "O 84%", "motion": "stretches Rh–O"}, {"frequency_cm-1": 562, "symmetry": "T2", "relative_intensity": 4, "raman_active": true, "kinetic_energy": "O 91%", "motion": "stretches Ga–O antisymmetrically"}, {"frequency_cm-1": 573, "symmetry": "T2", "relative_intensity": 45, "raman_active": true, "kinetic_energy": "O 92%", "motion": "stretches Rh–O"}, {"frequency_cm-1": 578, "symmetry": "A1", "relative_intensity": null, "raman_active": true, "kinetic_energy": "O 98%", "motion": "stretches Rh–O"}, {"frequency_cm-1": 622, "symmetry": "A1", "relative_intensity": null, "raman_active": true, "kinetic_energy": "O 100%", "motion": "stretches Ga–O symmetrically"}]}, "structure": {"cell": {"a": 8.472}, "sites": [["Li", "4a", 0, 0, 0], ["Ga", "4c", 0.25, 0.25, 0.25], ["Rh", "16e", 0.6269, 0.6269, 0.6269], ["O", "16e", 0.3792, 0.3792, 0.3792], ["O", "16e", 0.8637, 0.8637, 0.8637]], "relaxed_in": "r²SCAN", "starting_structure": "a calculated one from the Materials Cloud three-dimensional crystals database, as copied in the data set Massive Atomic Diversity"}, "ground_state": {"method": "r²SCAN", "program": "dft", "energy_above_hull_meV_per_atom": 11, "magnetic_order": "none"}, "notes_on_the_results": {"notes": ["The Born charges, as means over directions and each element's atoms, are 1.26 for Li, 3.06 for Ga, 2.77 for Rh and −1.92 for O. A line's dipole needn't follow from the mean Born charges, since their principal values run from 2.33 to 3.64 for Rh. A flat surface's strongest phonon polariton, at which the permittivity is −1, lies at 625 cm⁻¹, and most of its motion is that of lines of higher frequency than the one at 496 cm⁻¹."]}, "run_times": {"this_property": ["r²SCAN DFPT Γ-point phonons, permittivity and Born charges with their ground state (14 atoms, 6×6×6 k-mesh, further k-points of its own for the field's response): 51 s on 16 vCPUs (AMD EPYC)."]}}